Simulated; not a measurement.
{"material": "amorphous SiO₂/largely crystalline HfO₂ with an oxide layer of 75% Ce and 25% Dy", "family": "dipole layers between amorphous silica and largely crystalline hafnia", "design": {"dopant": "Ce", "codopant": "Dy", "share": 25}, "added_cations_1e14_per_cm2": {"Ce": 5.44, "Dy": 1.81}, "method": "Learned potentials made this structure. NEP89 quenched the two films, and PET-MAD relaxed them, and then, with every mass set to 25 u, melted the middle of the stack at 5000 K, held it at 3200 K for 4.5 ps, cooled it to 1400 K in 9 ps and then to 100 K, and relaxed it. r²SCAN in our DFT code at 500 eV (PAW, Γ point, dipole correction) then relaxed it for up to 12 steps, towards 0.12 eV/Å. Atoms tagged 0 stayed where the potentials put them, and those tagged 2 moved as one body. The undoped stacks' and crystalline oxides' values were calculated beforehand in our DFT code, with the same PAW files. A threshold shift is the vacuum step of a blank, which is the same stack with a layer of HfO₂, less this stack's. The learned potential is poor for open 4f shells, so it melted Y in place of Dy, and only the DFT relaxation tells the two apart. There Dy is trivalent, with its 4f electrons held in the core, so their levels are left out of the gap.", "check_against_measurements": "This method missed its check: for six elements, differences between mean shifts were 0.32 V off, where 0.25 was allowed and predicting no change gives 0.44. That supports a large change's direction, and not its size. The other quantities are unchecked. No measured shift was compared for Ce. Measured with Dy alone, in other stacks: about −0.25 V from a 1 nm cap, of which an unknown share reached the interface (Van Elshocht et al., Journal of Vacuum Science and Technology B 27, 209, 2009).", "limits": "There is no silicon channel, gate metal or fixed charge, and the layer was put at the interface by hand. The potentials have no explicit long-range electrostatics. PET-MAD's energies favour large dipoles more than r²SCAN's do, so it probably exaggerates differences between layers. The slab's free faces can set its gap. The melt's height is fixed by an assumed volume for each oxide, which the added thickness mostly repeats.", "note": "This is one small glass. Its step scatters from glass to glass by 0.6 to 1.2 V, depending on the layer, so only the mean of many is a prediction. A state's shares are as our DFT code divides it among the atoms, and another division would give other shares.", "caution": "Some of these results are doubtful; see the notes after them.", "zero_of_the_shifts": "The blank only adds HfO₂ to HfO₂, which should shift nothing, yet its vacuum step lies 0.26 ± 0.05 V from that of the stack with no layer, for an unknown cause. So the zero of these shifts is unsure by about that much, and those from the blank were mostly more negative than the measured ones.", "threshold_shift_of_all_cells_V": {"mean": -0.391, "standard_error": 0.057, "cells": 126, "mean_from_the_stack_with_no_layer": -0.13}, "r2SCAN": {"vacuum_step_hafnia_less_silica_eV": -0.483, "slab_gap_eV": 1.073, "highest_filled_state_shares": {"O": 0.95, "Si": 0.0, "Hf": 0.05, "Dy": 0.0, "Ce": 0.0}, "lowest_empty_state_shares": {"O": 0.03, "Si": 0.0, "Hf": 0.0, "Dy": 0.0, "Ce": 0.97}, "threshold_shift_V": -0.813, "largest_force_left_eV_per_angstrom": 0.241, "dopants": {"Ce": {"effective_coordination_number": 5.49, "oxygen_bond_angstrom": 2.266, "share_of_its_oxygens_on_Si": 0.33, "share_of_its_oxygens_on_Hf": 0.67}, "Dy": {"effective_coordination_number": 5.59, "oxygen_bond_angstrom": 2.292, "share_of_its_oxygens_on_Si": 0.46, "share_of_its_oxygens_on_Hf": 0.62}}, "Si_O_Si_bridges": 42, "oxygens_on_one_Si": 12, "O_O_bonds": 0}, "structure_from_the_learned_potentials": {"cell_angstrom": [10.5, 10.5, 29.0], "elements": "O O Si O O O O Si O O O Si O O O Si O Si Si O O O O O O O Si O Si Si O O O Si O O Si O Si O Si O O O O Si O O Si O Si O O O O Si O O Si O O Si Si O O Si Si O Si Si O O O O Hf O O O O O O O O O Hf Hf O Hf Hf O O Hf O Hf O O O Hf O Hf Hf O O O O O O Hf Hf O O O Hf Hf O O Hf O Hf O O Hf O O O Hf O O O O Hf Hf O Hf O O O Hf O O O O Hf Hf O O O O O O O Dy Ce O O O Ce Ce O Ce Dy Ce O O O Ce O", "tags": "10001001100001100100101100100110101011111001100111110011100001001111001122121112221222121112211211212121222122111212121122221221111222112111212111111111111111111111111", "positions_angstrom": [[6.311, 9.034, 9.735], [10.329, 9.98, 5.274], [3.38, 1.358, 5.977], [6.757, 5.049, 8.171], [0.258, 7.364, 13.814], [6.169, 8.656, 5.473], [4.841, 9.188, 7.656], [2.233, 2.009, 11.35], [6.562, 7.25, 11.891], [3.032, 5.545, 5.048], [8.821, 7.913, 5.35], [7.364, 7.682, 6.017], [7.902, 3.769, 6.202], [8.355, 7.347, 10.033], [10.177, 4.889, 14.346], [0.332, 0.782, 6.092], [10.494, 8.426, 7.382], [4.253, 2.063, 8.927], [10.331, 9.633, 8.471], [9.469, 2.91, 8.198], [0.772, 5.602, 11.797], [4.723, 3.605, 8.798], [5.745, 5.104, 10.715], [5.33, 0.871, 9.206], [10.488, 4.592, 6.494], [1.016, 7.548, 5.083], [8.795, 2.974, 9.728], [3.54, 8.05, 5.711], [9.413, 3.357, 6.637], [10.328, 5.942, 13.123], [4.391, 1.513, 17.88], [0.295, 0.471, 7.695], [9.454, 4.31, 10.363], [10.304, 8.426, 5.752], [4.32, 10.163, 13.062], [1.853, 0.997, 5.656], [2.089, 9.569, 10.668], [3.347, 6.737, 18.836], [0.541, 4.541, 10.581], [4.034, 6.567, 12.194], [3.374, 0.826, 13.702], [9.912, 2.078, 5.77], [6.963, 6.157, 5.713], [7.182, 3.098, 9.707], [1.104, 4.845, 9.078], [3.625, 4.202, 5.815], [1.872, 6.428, 7.214], [1.578, 0.521, 11.279], [7.707, 8.477, 9.066], [3.582, 9.535, 9.988], [6.091, 4.254, 9.406], [0.889, 9.249, 9.627], [3.558, 1.579, 7.584], [3.666, 2.724, 5.125], [3.231, 2.08, 10.129], [4.976, 9.785, 9.153], [3.05, 2.104, 12.744], [4.324, 0.111, 5.51], [2.386, 6.914, 5.73], [5.187, 4.408, 6.182], [7.48, 7.823, 7.616], [8.179, 7.298, 11.646], [4.714, 9.126, 6.054], [2.556, 3.998, 7.038], [8.615, 8.701, 12.321], [8.293, 1.602, 12.316], [5.532, 5.952, 12.097], [3.694, 6.026, 15.604], [6.7, 4.818, 6.559], [1.29, 4.928, 7.45], [1.159, 3.166, 11.176], [8.789, 9.698, 8.963], [6.446, 5.756, 23.887], [1.196, 8.51, 22.126], [6.263, 3.084, 18.061], [1.187, 5.783, 21.935], [3.076, 9.934, 20.275], [0.898, 4.558, 18.083], [5.537, 7.214, 17.002], [4.7, 8.512, 22.115], [4.698, 0.537, 21.93], [6.446, 0.506, 23.882], [6.527, 9.749, 20.258], [2.943, 5.758, 23.881], [9.948, 9.63, 22.424], [8.194, 1.793, 23.52], [7.941, 4.147, 18.028], [8.195, 7.042, 23.517], [0.075, 2.71, 17.894], [9.446, 2.126, 16.3], [4.585, 4.233, 18.261], [4.696, 1.795, 23.513], [4.694, 3.261, 22.124], [4.884, 0.313, 19.641], [9.39, 2.257, 19.431], [9.946, 8.195, 23.952], [8.263, 10.346, 18.039], [5.828, 6.046, 15.341], [6.444, 8.198, 23.939], [1.21, 9.574, 19.555], [4.695, 7.047, 23.508], [1.971, 0.069, 14.059], [6.443, 2.947, 23.948], [6.433, 6.77, 19.647], [1.192, 3.258, 22.124], [9.943, 5.753, 23.887], [8.202, 8.507, 22.126], [8.314, 0.72, 19.869], [9.941, 4.377, 22.417], [9.942, 2.945, 23.944], [9.826, 9.863, 20.318], [8.771, 6.814, 18.337], [4.684, 5.558, 19.786], [2.942, 4.378, 22.417], [6.445, 1.702, 19.555], [2.949, 8.197, 23.938], [8.53, 0.188, 16.11], [9.949, 0.505, 23.896], [8.118, 5.391, 19.638], [1.751, 2.475, 16.567], [2.943, 2.946, 23.944], [2.949, 9.63, 22.413], [8.201, 0.531, 21.939], [4.697, 5.782, 21.931], [2.235, 9.237, 17.821], [1.194, 1.794, 23.516], [2.95, 0.506, 23.881], [2.905, 4.68, 20.364], [6.866, 0.848, 12.049], [6.403, 4.341, 20.234], [3.418, 7.671, 17.069], [6.446, 4.378, 22.418], [8.192, 3.254, 22.124], [1.192, 7.044, 23.516], [5.388, 7.823, 14.168], [0.817, 0.789, 18.339], [8.193, 5.781, 21.935], [1.251, 5.729, 19.708], [7.895, 5.834, 15.525], [5.221, 9.62, 18.01], [1.191, 0.535, 21.935], [0.827, 7.625, 19.441], [6.452, 9.63, 22.413], [5.191, 0.363, 16.364], [1.476, 7.205, 16.373], [9.044, 1.787, 10.834], [3.74, 9.312, 15.768], [1.938, 8.636, 11.969], [5.78, 4.085, 16.004], [6.803, 1.665, 16.642], [8.854, 6.08, 12.414], [3.488, 3.834, 16.414], [9.963, 7.12, 16.247], [5.932, 5.197, 13.446], [9.088, 0.635, 13.367], [10.364, 9.884, 15.568], [8.232, 3.81, 15.058], [7.091, 8.253, 18.251], [6.756, 10.247, 15.09], [3.322, 7.908, 13.683], [0.095, 9.57, 13.274], [6.529, 9.543, 13.047], [9.958, 4.89, 20.307], [3.95, 1.471, 15.102], [8.325, 8.503, 16.28], [1.81, 0.312, 16.403], [8.076, 2.999, 13.12]]}, "structure_after_r2SCAN": {"cell_angstrom": [10.5, 10.5, 29.0], "elements": "O O Si O O O O Si O O O Si O O O Si O Si Si O O O O O O O Si O Si Si O O O Si O O Si O Si O Si O O O O Si O O Si O Si O O O O Si O O Si O O Si Si O O Si Si O Si Si O O O O Hf O O O O O O O O O Hf Hf O Hf Hf O O Hf O Hf O O O Hf O Hf Hf O O O O O O Hf Hf O O O Hf Hf O O Hf O Hf O O Hf O O O Hf O O O O Hf Hf O Hf O O O Hf O O O O Hf Hf O O O O O O O Dy Ce O O O Ce Ce O Ce Dy Ce O O O Ce O", "tags": "10001001100001100100101100100110101011111001100111110011100001001111001122121112221222121112211211212121222122111212121122221221111222112111212111111111111111111111111", "positions_angstrom": [[6.33, 9.057, 9.72], [10.329, 9.98, 5.274], [3.38, 1.358, 5.977], [6.757, 5.049, 8.171], [0.281, 7.513, 13.6], [6.169, 8.656, 5.473], [4.841, 9.188, 7.656], [2.203, 2.02, 11.284], [6.635, 7.288, 11.833], [3.032, 5.545, 5.048], [8.821, 7.913, 5.35], [7.364, 7.682, 6.017], [7.902, 3.769, 6.202], [8.411, 7.356, 9.982], [10.434, 5.113, 14.356], [0.332, 0.782, 6.092], [10.494, 8.426, 7.382], [4.238, 2.075, 8.916], [10.331, 9.633, 8.471], [9.469, 2.91, 8.198], [0.824, 5.65, 11.715], [4.723, 3.605, 8.798], [5.74, 5.173, 10.643], [5.32, 0.898, 9.235], [10.488, 4.592, 6.494], [1.016, 7.548, 5.083], [8.802, 2.99, 9.735], [3.54, 8.05, 5.711], [9.413, 3.357, 6.637], [10.407, 6.024, 13.025], [4.924, 1.801, 17.733], [0.295, 0.471, 7.695], [9.454, 4.344, 10.342], [10.304, 8.426, 5.752], [4.464, 10.156, 12.779], [1.853, 0.997, 5.656], [2.11, 9.581, 10.605], [3.828, 6.871, 18.639], [0.543, 4.545, 10.556], [4.059, 6.678, 12.091], [3.628, 0.858, 13.498], [9.912, 2.078, 5.77], [6.963, 6.157, 5.713], [7.186, 3.107, 9.728], [1.123, 4.816, 9.066], [3.625, 4.202, 5.815], [1.872, 6.428, 7.214], [1.544, 0.52, 11.252], [7.721, 8.491, 9.051], [3.58, 9.564, 9.923], [6.096, 4.254, 9.396], [0.887, 9.24, 9.612], [3.558, 1.579, 7.584], [3.666, 2.724, 5.125], [3.075, 2.094, 9.979], [4.994, 9.807, 9.138], [3.171, 2.112, 12.567], [4.324, 0.111, 5.51], [2.386, 6.914, 5.73], [5.187, 4.408, 6.182], [7.48, 7.823, 7.616], [8.25, 7.343, 11.594], [4.714, 9.126, 6.054], [2.556, 3.998, 7.038], [8.692, 8.775, 12.216], [8.4, 1.706, 12.392], [5.537, 6.037, 12.004], [4.017, 5.965, 15.698], [6.7, 4.818, 6.559], [1.29, 4.928, 7.45], [1.116, 3.175, 11.216], [8.788, 9.724, 8.948], [7.03, 5.839, 23.618], [1.78, 8.593, 21.858], [6.743, 3.222, 17.962], [1.772, 5.865, 21.666], [3.65, 9.985, 20.012], [1.782, 4.463, 17.838], [5.934, 7.366, 16.78], [5.284, 8.595, 21.846], [5.282, 0.62, 21.661], [7.03, 0.589, 23.614], [7.071, 9.824, 19.989], [3.528, 5.84, 23.612], [10.533, 9.713, 22.155], [8.778, 1.876, 23.251], [8.473, 4.284, 17.68], [8.779, 7.125, 23.248], [0.651, 2.691, 17.709], [9.949, 2.164, 16.147], [5.144, 4.427, 18.126], [5.28, 1.878, 23.245], [5.279, 3.344, 21.856], [5.428, 0.447, 19.452], [9.875, 2.328, 19.182], [10.53, 8.278, 23.683], [8.758, 10.378, 17.744], [6.054, 6.04, 15.174], [7.028, 8.28, 23.67], [1.744, 9.588, 19.402], [5.28, 7.13, 23.24], [2.251, 0.049, 13.891], [7.028, 3.03, 23.679], [7.04, 6.898, 19.393], [1.776, 3.341, 21.855], [10.527, 5.836, 23.618], [8.786, 8.59, 21.858], [8.852, 0.752, 19.602], [10.525, 4.46, 22.148], [10.526, 3.028, 23.676], [10.357, 9.914, 20.057], [9.306, 6.945, 17.936], [5.253, 5.766, 19.561], [3.526, 4.461, 22.148], [7.014, 1.787, 19.358], [3.533, 8.279, 23.669], [8.879, 0.372, 15.808], [10.533, 0.587, 23.627], [8.707, 5.523, 19.314], [2.192, 2.356, 16.303], [3.527, 3.029, 23.675], [3.533, 9.712, 22.144], [8.785, 0.614, 21.67], [5.281, 5.865, 21.662], [2.548, 9.154, 17.624], [1.778, 1.876, 23.247], [3.534, 0.588, 23.612], [3.522, 4.773, 20.126], [6.987, 0.925, 12.186], [7.011, 4.451, 19.919], [3.88, 7.776, 16.836], [7.03, 4.461, 22.15], [8.776, 3.336, 21.855], [1.777, 7.127, 23.247], [5.464, 7.867, 14.085], [1.355, 0.826, 18.2], [8.777, 5.864, 21.666], [1.861, 5.777, 19.487], [8.101, 5.962, 15.292], [5.699, 9.824, 17.796], [1.775, 0.618, 21.666], [1.306, 7.626, 19.266], [7.036, 9.713, 22.144], [5.567, 0.604, 16.176], [2.14, 7.714, 15.533], [9.089, 1.828, 10.864], [4.173, 9.563, 15.705], [1.979, 8.64, 11.885], [6.226, 4.121, 15.877], [7.333, 1.842, 16.411], [8.912, 6.119, 12.372], [3.731, 3.897, 16.556], [10.276, 7.348, 15.886], [5.919, 5.229, 13.32], [9.263, 0.764, 13.443], [10.672, 9.873, 15.347], [8.491, 3.883, 15.17], [7.508, 8.4, 17.946], [7.031, 10.303, 14.998], [3.323, 7.996, 13.624], [0.246, 9.695, 13.081], [6.597, 9.525, 13.011], [10.534, 4.95, 19.949], [4.353, 1.517, 14.797], [8.652, 8.565, 15.898], [2.136, 0.201, 16.173], [8.265, 3.115, 13.169]]}, "notes_on_the_results": {"known_limit": "Where our DFT code holds a lanthanide's 4f shell in the core, it uses pslibrary's PAW files with an added f projector. That projector was set by agreement with VASP, so a repeat in VASP isn't wholly independent. "}, "run_times": ["melt and quench of 2 cells with the learned potential PET-MAD, 64 runs (167 atoms): 2,269 to 6,037 s each on 4 vCPUs (AMD EPYC, Intel Xeon).", "r²SCAN relaxation in our DFT code, 127 runs (167 atoms): 453 to 4,989 s each on 16 vCPUs (AMD EPYC, Intel Xeon).", "HSE06 single point in our DFT code, 4 runs (167 atoms): 740 to 1,771 s each on 16 vCPUs (Intel Xeon).", "r²SCAN relaxation in our DFT code, with no result as it passed its time limit: 21,604 s on 16 vCPUs (Intel Xeon)."]}